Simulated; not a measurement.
{"fragment": "C2H5", "formula": "C2H5", "face": "η₂-CuAl(001)", "about": "Part of a network of reactions for the thermal atomic layer deposition of CuAl on itself. The slab was cut from the crystal at rev-vdW-DF2's lattice (a = 12.064, b = 4.085, c = 6.914 Å), and is 11.3 Å thick, with its lowest 70% of atoms held and Al and Cu outermost. That cell is monoclinic, with β = 124.9°. In rev-vdW-DF2 it had the lowest surface energy of 43 endings of 6 low-index faces that aren't polar, each in its smallest cell, at chemical potentials midway between those of the film's equilibria with its two neighbouring solids. In rev-vdW-DF2's tests of this slab with Cl, CO and an adatom, a finer k-mesh than the energies' moved an energy of adsorption by up to 0.02 eV (1.6%), a wider cell (where the site was the same) by 0.01 eV (1.1%), and more held layers by 0.05 eV (3.6%), where the percentages are of those energies' mean size. The film is taken to be this form of the crystal, though it may grow in another, or be amorphous.", "method": "Plane-wave PAW DFT. rev-vdW-DF2 made the structures and vibrations, from starts that learned potentials proposed, and r²SCAN+rVV10, optB88-vdW and RPBE are single points on those structures. optB88-vdW is close kin to rev-vdW-DF2, so their agreement shows little, and RPBE has no dispersion, so it binds large fragments too weakly. A star marks what is adsorbed. Each fragment is alone in its cell on a clean face, where a film that grows is crowded and rough. Energies are electronic, with no zero-point energy unless they say so. The slab is Al60Cu55, with its lowest 80 atoms held, in a cell of 1.23 nm² by 27.5 Å, with a dipole correction. Its k-mesh is 2×2 shifted for structures and 3×3 shifted for energies, which are extrapolated from a Gaussian smearing of 0.2 eV. Each energy had a search for lower electronic states. rev-vdW-DF2's also tested for a magnet, and the other methods have spin only where it found one. Free molecules and solids were relaxed in rev-vdW-DF2 too, in cells and meshes of their own, and each method has one cutoff for them and the slab. Atoms count as bonded within 1.22 times the sum of their covalent radii plus 0.1 Å, and hollows of different stacking aren't told apart. Wavenumbers are with the slab held still, so by the reduced mass the stretch of a bond to one of its atoms is too low, by up to about half where that atom is much the lighter.", "search": "The learned potential PET-MAD relaxed 40 starts, which were made by docking it at random sites. It then tried 16 changes to the lowest. Another learned potential relaxed 96 more starts. DFT relaxed 5 of the proposed structures.", "known_errors": ["Against 9 binding energies of H, O and small molecules on Ru, Rh and Ir, derived from measurements, the mean absolute error was 0.33 eV (29% of the mean size) in rev-vdW-DF2, 0.49 (43%) in r²SCAN+rVV10, 0.33 (29%) in optB88-vdW and 0.29 (25%) in RPBE. In rev-vdW-DF2, all of them were too strong. RPBE's error is mostly that of NH₃ and two alkanes, which it binds too weakly or not at all. In rev-vdW-DF2, 7 differences between them of over 0.2 eV (0.61 on average) were 25% off, and 100% had the right sign. So rev-vdW-DF2 missed our pass mark (0.2 eV and 25%, with differences under 50% off and 85% right in sign). Trends between faces are barely tested. No measured case had a halogen, a precursor or a large ligand, or was on Mo or a compound.", "A random 75 early fragments were searched again, about three times as hard and from another seed. In rev-vdW-DF2 that found a state over 0.1 eV lower (3% of a mean formation energy) in 6 of them, by at most 0.8 eV. The larger ones among them had had about 50 to 65 starts on PET-MAD, where later ones have 112."], "formation_energy_eV": {"reaction": "2 CH4(g) → C2H5* + 1.5 H2(g)", "rev-vdW-DF2": 0.63, "r²SCAN+rVV10": 0.77, "optB88-vdW": 0.54, "RPBE": 1.21, "range": "0.67 eV, 85% of their mean size (0.23 eV without RPBE)", "signs": "agree"}, "in_rev-vdW-DF2": {"bonded": "C to 1 Al", "bonds_to_the_slab_Å": {"C1–Al(s)": [2.01]}, "own_bonds_Å": {"C1–H2": 1.11, "C1–H3": 1.1, "C1–C4": 1.52, "C4–H5": 1.11, "C4–H6": 1.1, "C4–H7": 1.1}, "bader_charge_e": -0.72, "bader_charges_e": {"C1": -0.62, "H2": -0.03, "H3": -0.01, "C4": 0.03, "H5": -0.07, "H6": -0.01, "H7": -0.02}, "work_function_eV": {"clean": 4.09, "with_it": 4.14}, "largest_move_of_a_slab_atom_Å": 0.38, "poses_and_their_eV_above_it_on_the_structures_mesh": [["C to 1 Al", 0.0], ["C to 1 Al", 0.04]], "structure_Å": "C1 0.00 0.00 2.24; H2 -0.41 1.02 2.33; H3 -0.64 -0.65 2.86; C4 1.44 -0.05 2.74; H5 2.09 0.64 2.16; H6 1.54 0.27 3.79; H7 1.87 -1.06 2.65; Al(s) -0.33 -0.59 0.35"}, "run_times": ["a search for a fragment's poses with the learned potential PET-MAD (122 atoms): 212 s on 16 vCPUs (AMD EPYC).", "relaxations with a learned potential, and not DFT (122 atoms): 26 s on one shared H100.", "rev-vdW-DF2 relaxation of a slab, 6 runs (115 to 122 atoms): 109 to 365 s each on 16 vCPUs (AMD EPYC, Intel Xeon).", "rev-vdW-DF2 single point on a slab, with a search for lower electronic states, 3 runs (115 to 122 atoms): 61 to 1,238 s each on 16 vCPUs (Intel Xeon).", "r²SCAN+rVV10 single point on a slab, with a search for lower electronic states, 2 runs (115 to 122 atoms): 171 to 272 s each on 16 vCPUs (AMD EPYC).", "optB88-vdW single point on a slab, with a search for lower electronic states, 2 runs (115 to 122 atoms): 122 to 266 s each on 16 vCPUs (Intel Xeon).", "RPBE single point on a slab, with a search for lower electronic states, 2 runs (115 to 122 atoms): 43 to 85 s each on 16 vCPUs (AMD EPYC).", "rev-vdW-DF2 force constants of an adsorbate by finite differences in the DFT code, 2 runs (122 atoms): 675 to 878 s each on 16 vCPUs (Intel Xeon)."]}